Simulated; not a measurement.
{"formula": "ZnO", "space_group": "F-43m", "property": "point defect", "of": {"defect": "interstitial O"}, "method": {"name": "HSE06 supercell at one k-point, with the atoms held where r²SCAN left them after a search in PBEsol, and corrected for its size", "program": "VASP 6.6.1, with our DFT code for the band gap and the permittivities, and pydefect 0.10.1 for the correction", "known_error": "This sort of defect wasn't checked systematically, but donors' levels deeper than 0.1 eV were 0.3 eV from measured ones on average, and anion vacancies' 0.5 eV."}, "notes": ["Only the nearest neighbours are listed, so longer bonds may be left out.", "The remaining notes are on the crystal's structure and ground state.", "A real form can lie above another if it is made at high pressure or temperature. DFT can also misrank two forms, as r²SCAN puts rutile above anatase, and hcp Co above bcc.", "The gap of an oxide of Zn, Cd, In or tetravalent Sn in r²SCAN is often half the real one."], "caution": "Some of these results are doubtful; see the notes after them.", "values": {"host_band_gap_eV": 2.4, "stable_charges": [0], "transition_levels": []}, "structure": {"cell": {"a": 4.553}, "sites": [["Zn", "4a", 0, 0, 0], ["O", "4c", 0.25, 0.25, 0.25]], "relaxed_in": "r²SCAN", "starting_structure": "a calculated one from the Materials Project"}, "ground_state": {"method": "r²SCAN", "program": "our DFT code", "energy_above_hull_meV_per_atom": 9, "magnetic_order": "none"}, "notes_on_the_results": {"notes": ["Charges from +2 to −2 were calculated, in a supercell of 54 atoms whose images lie 9.7 Å apart. There, at one mean-value k-point, away from Γ, VASP relaxed 22 defect structures with PBEsol, and then, with r²SCAN, the best at each charge that the defect held. A relaxation stops, often at its first step in the second functional, once it is predicted to gain under 4 meV more in the first or 8 meV in the second, and that gain is counted. One that runs out of steps may have up to 50 meV left. The size correction (after Kumagai and Oba) uses a static permittivity of 9.3.", "VASP then ran HSE06 on four of the defect's structures and on the perfect cell, with the atoms held. Those are the states that were stable in r²SCAN or might become so, and the hybrid hasn't tested any other charge. The valence-band top is the perfect cell's highest level, moved by r²SCAN's step from its k-point to the true top, and the gap of 2.4 eV is HSE06's by our DFT code.", "The defect is neutral at every Fermi level, with no level found in the gap. No positive state was found to be stable in the gap. No negative state was found to be stable in the gap.", "Counting from the valence-band top, the study from r²SCAN's energies, in the same gap, has no level in the gap.", "At a charge of 0, it has 1 O at 1.54 Å, and one O atom has moved 0.8 Å away from it.", "At a charge of 0, HSE06 leaves a force of 1.2 eV/Å, net of any in the perfect cell, on an atom, so that state might gain up to some tenths of an eV by relaxing.", "HSE06 often makes so wide a gap too narrow, by a few tenths of an eV or, in the widest, by over 2 eV, so levels may lie further from one edge or both than is given, and one just inside the true gap may be missed.", "The remaining notes are on the crystal's structure and ground state.", "The crystal lies 9 meV per atom above another structure of this formula, a measured one (COD 2300450) in space group P6_3mc."]}, "run_times": {"this_property": ["Our DFT code, r²SCAN single point (2 atoms, 7×7×7 k-mesh): 4 s on 4 vCPUs (AMD EPYC).", "Our DFT code, HSE06 single point (2 atoms, 9×9×9 k-mesh): 6 s on 16 vCPUs (AMD EPYC).", "Our DFT code, r²SCAN single point with band energies (2 atoms, 9×9×9 k-mesh, bands at 4 k-points): 6 s on 4 vCPUs (Intel Xeon).", "Our DFT code, r²SCAN DFPT Γ-point phonons, permittivity and Born charges with their ground state (2 atoms, 10×10×10 k-mesh, further k-points of its own for the field's response): 13 s on 4 vCPUs (AMD EPYC).", "pydefect, finite-size charge corrections, 22 runs: 1 to 3 s each on 4 vCPUs, summing to 47 s.", "Its runs, timed or not, include those on the perfect crystal, and the semilocal search for the defect's structures."]}}